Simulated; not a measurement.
{"formula": "Nd2MoTe4O14", "space_group": "P-1", "property": "Bader charges", "method": {"name": "r²SCAN, with Bader's analysis of the density", "program": "our DFT code", "known_error": "In our tests on ten compounds of lanthanides with 4f in the core, our DFT code's charge on the lanthanide was 0.03 to 0.08 e higher than VASP's, and no other element's differed by more."}, "notes": ["Sites are numbered by element in the order of the structure's list, and are given only where an element's atoms differ by 0.05 e or more.", "A Bader charge is not an oxidation state: in a salt it's usually smaller, and in an alloy it also counts how the atoms share the space.", "Our own script averages the atoms' charges, and gives any maximum of the density on a bond between two like atoms of a non-metal or metalloid to those atoms.", "The values leave out spin–orbit coupling.", "The remaining notes are on the crystal's structure and ground state.", "Nd is calculated as trivalent, with its 4f electrons held in the core, so their moment and levels are left out. Its PAW file is pslibrary's, regenerated with an added f projector that was set by agreement with VASP.", "The gap in r²SCAN is usually too narrow, but the 4f levels that are left out, above all Pr's and Tb's, can really lie inside a wide gap, and make the real one narrower still.", "The ground state's values with spin–orbit coupling are our DFT code's without it, plus the changes that VASP finds in r²SCAN, since our DFT code can't add it with our PAW files that hold 4f electrons in the core."], "structure": {"cell": {"a": 6.976, "b": 10.011, "c": 10.171, "alpha": 89.97, "beta": 72.74, "gamma": 86.74}, "sites": [["Nd", "2i", 0.1468, 0.1906, 0.4143], ["Nd", "2i", 0.2823, 0.9626, 0.713], ["Mo", "2i", 0.022, 0.4651, 0.7308], ["Te", "2i", 0.1365, 0.2283, 0.0405], ["Te", "2i", 0.2392, 0.8917, 0.2183], ["Te", "2i", 0.4254, 0.6675, 0.8707], ["Te", "2i", 0.44, 0.7083, 0.456], ["O", "2i", -0.0009, 0.9167, 0.3649], ["O", "2i", 0.0826, 0.1071, 0.1888], ["O", "2i", 0.0956, 0.3793, 0.5697], ["O", "2i", 0.1074, 0.6383, 0.1385], ["O", "2i", 0.1323, 0.386, 0.2702], ["O", "2i", 0.1903, 0.1079, 0.8966], ["O", "2i", 0.2039, 0.7931, 0.5679], ["O", "2i", 0.2101, 0.7961, 0.9033], ["O", "2i", 0.2433, 0.51, 0.7654], ["O", "2i", 0.365, 0.7342, 0.2897], ["O", "2i", 0.378, 0.0069, 0.2962], ["O", "2i", 0.4018, 0.1462, 0.5488], ["O", "2i", 0.4279, 0.2171, 0.0433], ["O", "2i", 0.4808, 0.2697, 0.3101]], "relaxed_in": "r²SCAN", "starting_structure": "a measured one from the Crystallography Open Database"}, "values": {"mean_charges_e": {"Nd": 2.32, "Mo": 2.7, "Te": 2.41, "O": -1.21}, "charges_of_unlike_sites_e": {"Te1": 2.41, "Te2": 2.44, "Te3": 2.39, "Te4": 2.39, "O1": -1.29, "O2": -1.27, "O3": -1.1, "O4": -1.02, "O5": -1.13, "O6": -1.26, "O7": -1.3, "O8": -1.24, "O9": -1.06, "O10": -1.23, "O11": -1.29, "O12": -1.28, "O13": -1.24, "O14": -1.27}, "mean_basin_volumes_Å3": {"Nd": 15.9, "Mo": 11.2, "Te": 19.6, "O": 15.5}}, "ground_state": {"method": "r²SCAN", "program": "our DFT code", "energy_above_hull_meV_per_atom": 5, "magnetic_order_without_4f_moments": "none"}, "run_times": {"this_property": ["Our DFT code, r²SCAN single point with Bader charges (42 atoms, 60 k-points): 97 s on 16 vCPUs (Intel Xeon)."]}}